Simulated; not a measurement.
{"formula": "RuS2", "space_group": "Pa-3", "property": "Seebeck coefficient against doping and temperature", "of": {"carriers": "holes"}, "method": {"name": "Boltzmann equation at a constant relaxation time, on r²SCAN's bands with spin–orbit coupling", "program": "Our DFT code and BoltzTraP2 26.3.1", "known_error": "In our tests on 18 doped crystals with gaps under 1 eV in r²SCAN, it missed 76 measured coefficients by 24 μV/K in the median, and nine in ten by under 100."}, "notes": ["BoltzTraP2 interpolated the bands from 144 k-points that symmetry leaves distinct, and misses further points near the edges by about 3 meV.", "Each mass is that of one parabolic band with as many holes and the same conductivity or Seebeck coefficient. Those are of the holes alone, and count the undoped crystal's own among them.", "While one sign of carrier conducts, the coefficient depends on how the relaxation time changes with energy, and not on its length. The second set of values has scattering in proportion to the density of states, which in doped crystals missed measurements by more, nearly always falling short, and sometimes had the wrong sign.", "Doping only moves the Fermi level in the static crystal's bands, which is crude at 10²¹ per cm³. Phonon drag and polarons are left out, and whether the crystal can be so doped or so heated isn't calculated."], "caution": "Some of these results are doubtful; see the notes after them.", "structure": {"cell": {"a": 5.632}, "sites": [["Ru", "4a", 0, 0, 0], ["S", "8c", 0.3879, 0.3879, 0.3879]], "relaxed_in": "r²SCAN", "starting_structure": "a measured one from the Crystallography Open Database"}, "values": {"net_doping_per_cm3": [1e+18, 1e+19, 1e+20, 1e+21], "seebeck_coefficient_microvolt_per_K": {"300 K": [760, 563, 368, 197], "600 K": [836, 672, 475, 281], "900 K": [-289, 484, 512, 318]}, "seebeck_coefficient_with_scattering_by_density_of_states_microvolt_per_K": {"300 K": [643, 445, 251, 86], "600 K": [-335, 561, 396, 213], "900 K": [-455, -540, 241, 277]}, "conductivity_over_relaxation_time_1e18_per_ohm_m_s": {"300 K": [0.012, 0.12, 1.2, 9.8], "600 K": [0.0078, 0.077, 0.76, 7.3], "900 K": [0.08, 0.08, 0.65, 6.4]}, "undoped_seebeck_coefficient_microvolt_per_K": {"600 K": -540, "900 K": -360}, "undoped_seebeck_coefficient_with_scattering_by_density_of_states_microvolt_per_K": {"600 K": -671, "900 K": -427}, "undoped_conductivity_over_relaxation_time_1e18_per_ohm_m_s": {"600 K": 0.0035, "900 K": 0.1}, "undoped_carriers_of_each_sign_per_cm3": {"600 K": 4.5e+16, "900 K": 1.4e+18}, "fermi_level_below_the_valence_band_top_eV": {"300 K": [-0.16, -0.1, -0.04, 0.03], "600 K": [-0.4, -0.28, -0.16, -0.04], "900 K": [-0.6, -0.47, -0.29, -0.11]}, "conductivity_mass_in_electron_masses": {"300 K": [2.4, 2.4, 2.4, 2.9], "600 K": [3.7, 3.7, 3.7, 3.9], "900 K": [4.3, 4.3, 4.3, 4.4]}, "seebeck_mass_in_electron_masses": {"300 K": [7.9, 7.9, 8.1, 9.4], "600 K": [9.3, 9.3, 9.3, 9.4], "900 K": [8.5, 8.5, 8.5, 8.4]}, "highest_power_factor_over_relaxation_time_1e10_W_per_m_K2_s": {"300 K": 38, "600 K": 58, "900 K": 64}, "doping_at_that_power_factor_per_cm3": {"300 K": 1e+21, "600 K": 1e+21, "900 K": 1e+21}, "seebeck_coefficient_at_that_power_factor_microvolt_per_K": {"300 K": 197, "600 K": 281, "900 K": 318}, "gap_of_these_bands_eV": 0.86}, "ground_state": {"method": "r²SCAN", "program": "our DFT code", "energy_above_hull_meV_per_atom": 0, "magnetic_order": "none"}, "notes_on_the_results": {"notes": ["The undoped crystal's own electrons and holes change the coefficient by 10 μV/K or more up to 10¹⁸ per cm³ at 600 K and up to 10¹⁹ at 900 K, and the second set's often at heavier doping and lower temperature too. Those values, of which some even have their sign reversed, hang on the gap, and on giving electrons and holes the same relaxation time. r²SCAN usually makes a gap too narrow. HSE06 gives these bands a gap of 1.72 eV.", "The bands have a gap of 0.86 eV, against a gap of 0.88 eV without spin–orbit coupling.", "Within 0.3 eV of their top, the valence bands have maxima at a point near k = (0.44, 0, 0) (6 valleys), at a point near k = (0.47, 0.42, 0) (6 valleys, 0.05 eV lower), at M (3 valleys, 0.09 eV lower) and at M (3 valleys, 0.14 eV lower). Here k is in the reciprocal axes of the conventional cell. Valleys with a barrier of under 15 meV between them count as one.", "The undoped values hang on the gap, and the coefficient above all on the assumption that electrons and holes have the same relaxation time. At 600 K they hold only for a perfect crystal, since a real one's defects can outnumber so few carriers. At 600 K the coefficient can be tens of μV/K off, since the sums count no state over 18 kT from the Fermi level. At 300 K the gap is too wide for the sums to give them.", "The highest power factor is sought among the dopings of 10¹⁷ to 10²¹ per cm³ that give the coefficient the carriers' own sign, and leave the Fermi level within 0.5 eV of the gap. At 300, 600 and 900 K it is still rising at one of those limits.", "The remaining notes are on the crystal's structure and ground state.", "An estimate puts this formula's other structure higher. It rests on a stored DFT result in ABINIT's r²SCAN, shifted by a fit to the scale of our DFT code's r²SCAN. Only the shift depends on a structure that a learned potential relaxed.", "At its size, the gap in r²SCAN is typically 20 to 40% too narrow, by our tests, and can be under half the real one."]}, "run_times": {"this_property": ["Our DFT code, r²SCAN+SOC single point with band energies, 3 runs (12 atoms, 5×5×5 k-mesh): from 8 s (bands at 22 k-points) to 21 s (bands at 114 k-points) on 16 vCPUs (AMD EPYC), summing to 39 s.", "BoltzTraP2, band interpolation and Boltzmann transport (12 atoms, 13 bands, 144 irreducible k-points): 6 s on 4 vCPUs (Intel Xeon).", "BoltzTraP2, band interpolation and search for valleys (12 atoms, 13 bands, 144 irreducible k-points): 2 s on 4 vCPUs (Intel Xeon).", "Together these used 11 vCPU-minutes."]}}